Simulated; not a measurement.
{"formula": "MgTeO4", "space_group": "P2/c", "property": "band gap under pressure", "method": {"name": "r²SCAN, from cells of slightly less and more volume with the shape and atoms relaxed, at 0 K", "program": "dft", "known_error": "In our tests of r²SCAN on nine mostly stiff crystals without moments, the gap's dE/d ln V was on average 1.0 eV from the measured one and its dE/dP 7 meV per GPa, though a soft crystal's error per GPa can be many times that."}, "notes": ["The slopes leave out spin–orbit coupling, which can change them.", "The remaining notes are on the crystal's structure and ground state.", "The gap in r²SCAN is typically 20 to 30% too narrow, by our tests."], "values": {"gap_slope_with_pressure_meV_per_GPa": 33.2, "gap_slope_with_log_volume_eV": -4.56, "least_direct_gap_slope_with_log_volume_eV": -4.66, "hydrostatic_bulk_modulus_GPa": 138}, "structure": {"cell": {"a": 4.689, "b": 5.599, "c": 5.038, "beta": 93.11}, "sites": [["Mg", "2e", 0, 0.1525, 0.25], ["Te", "2f", 0.5, 0.6662, 0.25], ["O", "4g", 0.24, 0.1229, 0.5949], ["O", "4g", 0.2818, 0.395, 0.0665]], "relaxed_in": "r²SCAN", "starting_structure": "a calculated one from the Materials Project"}, "ground_state": {"method": "r²SCAN", "program": "dft", "energy_above_hull_meV_per_atom": 0, "band_gap_eV": 2.5, "band_gap_with_spin_orbit_eV": 2.51, "magnetic_order": "none"}, "notes_on_the_results": {"notes": ["With 2% less and more volume (steps of 0.02 in ln V), and the shape and atoms relaxed, the pressure changes by +2.89 and −2.61 GPa, which is a bulk modulus of 138 GPa. Each 1% of volume changes a by 0.38%, b by 0.35% and c by 0.28%, and the angles too.", "The r²SCAN gap changes by +92 meV when squeezed and by −90 meV when stretched, so dE/d ln V is −4.56 eV and dE/dP is 33.2 meV per GPa.", "The least direct gap changes by +94 meV when squeezed and by −92 meV when stretched, so its dE/d ln V is −4.66 eV and its dE/dP is 33.8 meV per GPa."]}, "run_times": {"this_property": ["r²SCAN relaxation in a fixed cell, 7 runs (12 atoms, 300 k-points): from 9 s (4 steps) to 19 s (5 steps) on 16 vCPUs (AMD EPYC), summing to 1.7 min.", "r²SCAN single point with band energies, 3 runs (12 atoms, 72 k-points): from 12 s (bands at 75 k-points) to 13 s (bands at 96 k-points) on 4 vCPUs (AMD EPYC), summing to 37 s.", "Together these used 29 vCPU-minutes."]}}